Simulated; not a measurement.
{"formula": "CoPd", "space_group": "Cmcm", "property": "dilute substitutional solute", "of": {"solute": "Ca"}, "method": {"name": "r²SCAN supercell, relaxed in a fixed cell and corrected for its strain", "program": "dft", "known_error": "In pure non-magnetic metals, plain r²SCAN missed 22 measured heats of solution by 0.13 eV on average and up to 0.5, 32 changes of volume by 0.6 Å³ and up to 3.8, with transition metals' the worst, and 18 bindings with a vacancy by 0.07 eV and up to 0.2, and all three heats at saturation were 0.3 to 0.7 eV too high; no compound was checked; no magnet was checked in this functional."}, "notes": ["One atom of Ca took the place of one of Co or Pd in a ferromagnetic supercell of 64 atoms that repeats every 9.7 Å, and the atoms were relaxed in the fixed cell. Each of two unlike sites was calculated.", "The remaining notes are on the crystal's structure and ground state.", "r²SCAN puts the magnetic metals Cr, Fe and Co too low in energy beside many of their compounds, so one that has been made can seem unstable, most of all where that element is among its competing phases.", "r²SCAN can give a metal moments that are too large, or that the real one lacks, and can choose the wrong order."], "values": {"replaces": "Co", "heat_of_solution_from_its_element_eV": 0.01, "chemical_potential_of_the_replaced_atom_for_that_heat_from_its_element_eV": 0.0, "heat_of_solution_at_saturation_eV": 2.18, "change_of_volume_Å3_per_solute_atom": 13.1}, "structure": {"cell": {"a": 2.652, "b": 9.784, "c": 4.045}, "sites": [["Co", "4c", 0, 0.0635, 0.25], ["Pd", "4c", 0, 0.3282, 0.25]], "relaxed_in": "r²SCAN", "starting_structure": "a calculated one from the Alexandria database"}, "ground_state": {"method": "r²SCAN", "program": "dft", "energy_above_hull_meV_per_atom": 50, "magnetic_order": "ferromagnetic"}, "notes_on_the_results": {"notes": ["Its heat of solution on Co is 0.01 eV, counted from fcc Ca (space group Fm-3m). By these energies the host lies above a mixture of other phases, and so can't grow in equilibrium. The conditions that those would set stand in for its growth, with a chemical potential, counted from the element at 0 K, of 0.00 eV for Co. The heat would be 0.61 eV on Pd. At saturation the heat on Co is 2.18 eV, with chemical potentials, counted from the elements at 0 K, of −2.17 eV for Ca and 0.00 eV for Co, in equilibrium with elemental Co, solid CoPd₂ from Alexandria and solid CaPd₃ (structure by analogy). That heat depends on how stable solid CoPd₂ and solid CaPd₃ really are, for which only a predicted structure was used. The higher the heat at saturation, the less dissolves. The host lies 50 meV per atom above its competing phases of other formulas, and is taken as level with them for the chemical potentials, which is a convention: setting them by the host and some of those phases could move a heat by many times that much.", "With the Ca on Co, relaxing moves the nearest atoms: 4 Co by 0.21 Å outwards on average; 7 Pd by 0.04 to 0.22 Å outwards. The Ca ends 0.14 Å off the site, and as nearest neighbours has 4 Co at 2.63 to 2.89 Å and 7 Pd at 2.68 to 2.82 Å. By the cell's stress and the host's bulk modulus, each atom of Ca would swell the crystal by 13.1 Å³, or 100% of a mean atom's volume. For the fixed cell's strain, 0.08 eV has been taken off its energy there. For a large misfit, larger cells changed the heats by up to 0.2 eV in our three tests, and may change them by more. The solute is set against the supercell relaxed without it, which lies 0.06 eV under the undistorted crystal. The Ca has next to no moment. It changes the crystal's net moment by −3.69 μB.", "On Pd the Ca would change the volume by +8.1 Å³, has a moment of 0.11 μB against the host's, and has 7 Co at 2.64 to 2.81 Å and 6 Pd at 2.68 to 2.83 Å.", "No site between the atoms was calculated. Each cell was relaxed again after the Ca had been pushed 0.3 Å off its place, so that no symmetry could hold it. That gained no more than 0.02 eV. A lower form may still have been missed. Zero-point motion and the entropy of vibrations are left out."]}, "run_times": {"this_property": ["Choice of a supercell: 3 s on 16 vCPUs (AMD EPYC).", "r²SCAN single point (4 atoms, 2,880 k-points, spin-polarised): 48 s on 16 vCPUs (AMD EPYC).", "r²SCAN single point, 6 runs (spin-polarised): from 46 s (4 atoms, 2,880 k-points) to 14 min (64 atoms, 180 k-points) on 16 vCPUs (AMD EPYC), summing to 48 min.", "r²SCAN relaxation in a fixed cell, 6 runs (64 atoms, 3×3×3 k-mesh, spin-polarised): from 3.4 min (6 steps) to 8.2 min (5 steps) on 16 vCPUs (AMD EPYC), summing to 32 min.", "Together these used 22 vCPU-hours.", "Its runs, timed or not, include those on the perfect crystal, but not any shared ones behind its elements' energies and its competing phases."]}}